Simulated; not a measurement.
{"formula": "C9H5ClN2O2", "space_group": "P-1", "property": "effective masses", "method": {"name": "r²SCAN+rVV10 without spin–orbit coupling or phonons, as the bare bands' conductivity masses, averaged over each edge's carriers at 300 K", "program": "The DFT code and BoltzTraP2 26.3.1"}, "notes": ["A carrier's mass is the harmonic mean over directions.", "The distance to the next band is the least at one k-point, among the states within 0.1 eV of the edge.", "A density-of-states mass gives the effective density of states at 300 K, and can lie under the conductivity mass where a band isn't parabolic.", "Values are capped at 50 mₑ. A heavier mass is only rough, and the interpolation's noise can make it far too light.", "Coordinates of k are in the reciprocal axes of the conventional cell.", "The remaining notes are on the crystal's structure and ground state.", "In a crystal of molecules, the gap in r²SCAN+rVV10 was typically 35 to 45% narrower than by G₀W₀ in our tests."], "caution": "Some of these results are doubtful; see the notes after them.", "structure": {"cell": {"a": 6.562, "b": 6.68, "c": 9.586, "alpha": 82.83, "beta": 75.97, "gamma": 71.61}, "sites": [["C", "2i", 0.0263, 0.1745, 0.2924], ["C", "2i", 0.0364, 0.7035, 0.1322], ["C", "2i", 0.0396, 0.7448, 0.9824], ["C", "2i", 0.1166, 0.6275, 0.3398], ["C", "2i", 0.1482, 0.2866, 0.7651], ["C", "2i", 0.1684, 0.2177, 0.052], ["C", "2i", 0.1828, 0.7885, 0.7315], ["C", "2i", 0.2186, 0.7483, 0.8709], ["C", "2i", 0.3675, 0.2289, 0.7994], ["H", "2i", 0.0574, 0.1442, 0.4005], ["H", "2i", 0.2252, 0.5766, 0.414], ["H", "2i", 0.3809, 0.7198, 0.8922], ["H", "2i", 0.4719, 0.0721, 0.7649], ["H", "2i", 0.4541, 0.3436, 0.75], ["O", "2i", 0.21, 0.6485, 0.1979], ["O", "2i", 0.3502, 0.2303, 0.9532], ["N", "2i", 0.0954, 0.3353, 0.6321], ["N", "2i", 0.1988, 0.1785, 0.1849], ["Cl", "2i", 0.4016, 0.7874, 0.5873]], "relaxed_in": "r²SCAN+rVV10", "starting_structure": "a measured one from the Crystallography Open Database"}, "values": {"electron_mass_mₑ": 16, "electron_masses_by_direction_mₑ": {"at 11° from c": 8.1, "at 23° from [110]": 23, "at 11° from [1−10]": 41}, "electron_density_of_states_mass_mₑ": 12, "effective_density_of_conduction_states_at_300_K_per_cm3": 1.1e+21, "conduction_bottom_at": "near k = (0.53, 0.35, 0.43)", "distance_to_the_next_conduction_band_eV": 0.0, "hole_mass_mₑ": 16, "hole_masses_by_direction_mₑ": {"at 6° from b": 9.8, "at 7° from the normal to the ab plane": 15, "at 15° from the normal to the bc plane": "over 50"}, "hole_density_of_states_mass_mₑ": 13, "effective_density_of_valence_states_at_300_K_per_cm3": 1.2e+21, "valence_top_at": "zone-boundary point k = (0, 0.5, 0.5)", "distance_to_the_next_valence_band_eV": 0.07}, "ground_state": {"method": "r²SCAN+rVV10", "program": "dft", "energy_above_hull_meV_per_atom": 359, "magnetic_order": "none"}, "notes_on_the_results": {"notes": ["The conduction band comes within 0.02 eV of its bottom at a point near k = (−0.31, 0.33, 0.42) too.", "The valence band comes within 0.02 eV of its top at a point near k = (−0.31, 0.33, 0.42) too.", "Holes, whose edge lies at the zone-boundary point k = (0, 0.5, 0.5): 9.79 mₑ at 6° from b, 15.3 at 7° from the normal to the ab plane and 63 at 15° from the normal to the bc plane, with a harmonic mean of 16.4. Their band comes within 0.02 eV of that edge at a point near k = (−0.31, 0.33, 0.42), where the gap counts as direct. Their density-of-states mass, with all bands and valleys, is 13.5 mₑ. At the edge's own wavevector, the next band lies 0.31 eV lower. Among the states within 0.1 eV of the edge, that vertical distance falls to about 0.07 eV.", "HSE06 puts the conduction bottom near k = (0.59, 0.35, 0.41), so the electrons' masses may differ from these.", "HSE06 puts the valence top near k = (0.59, 0.35, 0.41), so the holes' masses may differ from these.", "The remaining notes are on the crystal's structure and ground state.", "Its volume ends 7% smaller than in the measured structure from which it began. The calculation leaves out thermal and zero-point expansion."], "on_the_method": {"known_error": "We have no test on crystals of molecules or on bands as narrow as its electrons' and holes', whose masses depend strongly on the functional, and whose real carriers often hop as small polarons."}}, "run_times": {"this_property": ["r²SCAN+rVV10 single point with band energies, 6 runs (38 atoms, 32 k-points): from 7 s (bands at 2 k-points) to 26 s (bands at 320 k-points) on 16 vCPUs (AMD EPYC), summing to 1.7 min.", "BoltzTraP2, band interpolation and Boltzmann transport (38 atoms, 4 bands, 557 irreducible k-points): 5 s on 4 vCPUs (Intel Xeon).", "Together these used 28 vCPU-minutes."]}}